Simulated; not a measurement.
{"formula": "Mn2NbO3(PO4)", "space_group": "Cm", "property": "altermagnetism and spin splitting", "method": {"name": "r²SCAN+U (U = 1.7 eV on Mn)", "program": "dft", "known_error": "Its classing of a given order agreed with a second analysis for all 137 antiferromagnets in our tests, so it is as sure as the calculated order and structure."}, "notes": ["The remaining notes are on the crystal's structure and ground state.", "In our tests on oxides of divalent Mn or Ni, the gap in r²SCAN with a U was mostly too narrow, by up to 1.8 eV.", "r²SCAN+U can choose the wrong magnetic order, or give one to a crystal that really has none."], "values": {"is_altermagnet": false, "largest_spin_moment_within_a_sphere_μB": 4.13, "best_other_order_less_best_altermagnet_meV_per_magnetic_atom": -3.3}, "structure": {"cell": {"a": 6.532, "b": 8.741, "c": 5.048, "beta": 102.16}, "sites": [["Mn", "4b", 0, 0.1947, 0], ["Nb", "2a", 0.2504, 0, 0.5853], ["P", "2a", 0.7302, 0, 0.3962], ["O", "2a", 0.1207, 0, 0.2209], ["O", "2a", 0.5364, 0, 0.529], ["O", "2a", 0.9209, 0, 0.6405], ["O", "4b", 0.2277, 0.3548, 0.2252], ["O", "4b", 0.2596, 0.1767, 0.7864]], "relaxed_in": "r²SCAN+U (U = 1.7 eV on Mn)", "starting_structure": "a calculated one from the Open Quantum Materials Database"}, "ground_state": {"method": "r²SCAN+U", "program": "dft", "energy_above_hull_meV_per_atom": 31, "magnetic_order": "antiferromagnetic"}, "notes_on_the_results": {"notes": ["In the calculated order, spins are opposed in 1/3 of the Mn–Mn pairs at 3.41 Å. The real crystal's pattern can be another.", "It isn't an altermagnet, since a translation takes one spin's atoms to the other's, which makes the two spins' bands the same at every k-point. Of the orders that were searched, the best altermagnet lies 3.3 meV per Mn higher. That compares the best order of each sort on the structure and k-points of the search's rougher runs, and so leaves out what each gains by relaxing."]}}